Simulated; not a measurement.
{"formula": "CsLiHgSe2", "space_group": "I-4m2", "property": "effective masses", "method": {"name": "r²SCAN+rVV10 without spin–orbit coupling or phonons, as the bare bands' conductivity masses, averaged over each edge's carriers at 300 K", "program": "The DFT code and BoltzTraP2 26.3.1", "known_error": "In our tests against HSE06 with spin–orbit coupling, r²SCAN's mean masses were 8% off for the electrons of 12 semiconductors and 13% off for the holes of nine, which were mostly too light."}, "notes": ["A carrier's mass is the harmonic mean over directions.", "The distance to the next band is the least at one k-point, among the states within 0.1 eV of the edge.", "Spin–orbit coupling on its heavy atoms can change the masses markedly.", "The remaining notes are on the crystal's structure and ground state.", "The gap in r²SCAN+rVV10 is typically 20 to 30% too narrow, by our tests."], "values": {"electron_mass_mₑ": 0.2, "electron_masses_by_direction_mₑ": {"in the ab plane": 0.2, "along c": 0.19}, "electron_density_of_states_mass_mₑ": 0.19, "effective_density_of_conduction_states_at_300_K_per_cm3": 2.1e+18, "conduction_bottom_at": "Γ", "distance_to_the_next_conduction_band_eV": 2.17, "hole_mass_mₑ": 0.96, "hole_masses_by_direction_mₑ": {"in the ab plane": 1.4, "along c": 0.58}, "hole_density_of_states_mass_mₑ": 1.1, "effective_density_of_valence_states_at_300_K_per_cm3": 2.8e+19, "valence_top_at": "Γ", "distance_to_the_next_valence_band_eV": 0.0}, "structure": {"cell": {"a": 4.377, "c": 14.563}, "sites": [["Cs", "2a", 0, 0, 0], ["Li", "2c", 0, 0.5, 0.25], ["Hg", "2d", 0, 0.5, 0.75], ["Se", "4e", 0, 0, 0.3567]], "relaxed_in": "r²SCAN+rVV10", "starting_structure": "a calculated one from the Alexandria database"}, "ground_state": {"method": "r²SCAN+rVV10", "program": "dft", "energy_above_hull_meV_per_atom": 0, "magnetic_order": "none"}, "run_times": {"this_property": ["r²SCAN+rVV10 single point with band energies, 4 runs (5 atoms, 64 k-points): from 14 s (bands at 48 k-points) to 24 s (bands at 119 k-points) on 4 vCPUs (Intel Xeon), summing to 73 s.", "r²SCAN+rVV10 single point with band energies, 2 runs (5 atoms, 64 k-points, bands at 320 k-points): 6 to 9 s each on 16 vCPUs.", "BoltzTraP2, band interpolation and Boltzmann transport (5 atoms, 4 bands, 312 irreducible k-points): 13 s on 4 vCPUs (AMD EPYC).", "Together these used 9.7 vCPU-minutes."]}}